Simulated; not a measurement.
{"formula": "FeRh4AgGa2", "space_group": "P4/mmm", "property": "Bader charges", "method": {"name": "r²SCAN, with Bader's analysis of the density", "program": "our DFT code", "known_error": "In our tests on over 100 crystals, our DFT code's and VASP's mean charges of an element differed by 0.01 e in the median, and by about 0.3 e at most, in perchlorates, where our DFT code's match a calculation with all the electrons."}, "notes": ["Sites are numbered by element in the order of the structure's list, and are given only where an element's atoms differ by 0.05 e or more.", "A Bader charge is not an oxidation state: in a salt it's usually smaller, and in an alloy it also counts how the atoms share the space.", "Our own script averages the atoms' charges, and gives any maximum of the density on a bond between two like atoms of a non-metal or metalloid to those atoms.", "Electrons between the atoms, as in an electride, count as an atom's unless the density has a maximum there.", "The remaining notes are on the crystal's structure and ground state.", "r²SCAN puts the magnetic metals Cr, Fe and Co too low in energy beside many of their compounds, so one that has been made can seem unstable, most of all where that element is among its competing phases.", "r²SCAN can give a metal moments that are too large, or that the real one lacks, and can choose the wrong order."], "values": {"mean_charges_e": {"Fe": 0.78, "Rh": -0.49, "Ag": 0.01, "Ga": 0.58}, "charges_of_unlike_sites_e": {"Ga1": 0.54, "Ga2": 0.63}, "mean_basin_volumes_Å3": {"Fe": 9.9, "Rh": 16.2, "Ag": 14.3, "Ga": 11.5}}, "structure": {"cell": {"a": 4.248, "c": 6.194}, "sites": [["Fe", "1a", 0, 0, 0], ["Rh", "4i", 0, 0.5, 0.2355], ["Ag", "1d", 0.5, 0.5, 0.5], ["Ga", "1b", 0, 0, 0.5], ["Ga", "1c", 0.5, 0.5, 0]], "relaxed_in": "r²SCAN", "starting_structure": "a calculated one from the Open Quantum Materials Database"}, "ground_state": {"method": "r²SCAN", "program": "our DFT code", "energy_above_hull_meV_per_atom": 65, "magnetic_order": "ferromagnetic"}, "run_times": {"this_property": ["Our DFT code, r²SCAN single point with Bader charges (8 atoms, 768 k-points, spin-polarised): 59 s on 4 vCPUs (AMD EPYC)."]}}